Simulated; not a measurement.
{"fragment": "Ru(chd)", "formula": "RuC6H8", "abbreviations": {"chd": "1,3-cyclohexadiene, C6H8"}, "face": "Ru(0001)", "about": "Part of a network of reactions for the thermal atomic layer deposition of Ru on itself. The slab was cut from the crystal at rev-vdW-DF2's lattice (a = 2.711, c = 4.276 Å), and is 6.4 Å thick, with its lowest 50% of atoms held. In rev-vdW-DF2's tests of this slab with Cl, CO and an adatom, a finer k-mesh than the energies' moved an energy of adsorption by up to 0.01 eV (0.5%), a wider cell (where the site was the same) by 0.01 eV (0.6%), and more held layers by 0.07 eV (3.3%), where the percentages are of those energies' mean size.", "method": "Plane-wave PAW DFT. rev-vdW-DF2 made the structures and vibrations, from starts that learned potentials proposed, and r²SCAN+rVV10, optB88-vdW and RPBE are single points on those structures. optB88-vdW is close kin to rev-vdW-DF2, so their agreement shows little, and RPBE has no dispersion, so it binds large fragments too weakly. A star marks what is adsorbed. Each fragment is alone in its cell on a clean face, where a film that grows is crowded and rough. Energies are electronic, with no zero-point energy unless they say so. The slab is Ru64, with its lowest 32 atoms held, in a cell of 1.02 nm² by 25 Å, with a dipole correction. Its k-mesh is 2×2 shifted for structures and 3×3 shifted for energies, which are extrapolated from a Gaussian smearing of 0.2 eV. Each energy had a search for lower electronic states. rev-vdW-DF2's also tested for a magnet, and the other methods have spin only where it found one. Free molecules and solids were relaxed in rev-vdW-DF2 too, in cells and meshes of their own, and each method has one cutoff for them and the slab. Atoms count as bonded within 1.22 times the sum of their covalent radii plus 0.1 Å, and hollows of different stacking aren't told apart. Wavenumbers are with the slab held still, so by the reduced mass the stretch of a bond to one of its atoms is too low, by up to about half where that atom is much the lighter.", "search": "The learned potential PET-MAD relaxed 64 starts, which were made by docking it at random sites. It then tried 32 changes to the lowest. Another learned potential relaxed 96 more starts. DFT relaxed 5 of the proposed structures.", "known_errors": ["Against 9 binding energies of H, O and small molecules on Ru, Rh and Ir, derived from measurements, the mean absolute error was 0.33 eV (29% of the mean size) in rev-vdW-DF2, 0.49 (43%) in r²SCAN+rVV10, 0.33 (29%) in optB88-vdW and 0.29 (25%) in RPBE. In rev-vdW-DF2, all of them were too strong. RPBE's error is mostly that of NH₃ and two alkanes, which it binds too weakly or not at all. In rev-vdW-DF2, 7 differences between them of over 0.2 eV (0.61 on average) were 25% off, and 100% had the right sign. So rev-vdW-DF2 missed our pass mark (0.2 eV and 25%, with differences under 50% off and 85% right in sign). Trends between faces are barely tested. No measured case had a halogen, a precursor or a large ligand, or was on Mo or a compound.", "In all 26 whole reactions that were checked against tabulated enthalpies (of metal halides, carbonyls and RuO₄), all four methods put the way from the gaseous precursor to the film too far uphill, by a mean 1.6 to 1.9 eV a molecule (47% to 57% of the mean size). Their spread doesn't show this error, and how it's shared among the steps is unknown.", "A random 75 early fragments were searched again, about three times as hard and from another seed. In rev-vdW-DF2 that found a state over 0.1 eV lower (3% of a mean formation energy) in 6 of them, by at most 0.8 eV. The larger ones among them had had about 50 to 65 starts on PET-MAD, where later ones have 112."], "formation_energy_eV": {"reaction": "Ru(solid) + 6 CH4(g) → Ru(chd)* + 8 H2(g)", "rev-vdW-DF2": 5.57, "r²SCAN+rVV10": 6.12, "optB88-vdW": 5.49, "RPBE": 7.22, "range": "1.73 eV, 28% of their mean size (0.63 eV without RPBE)", "signs": "agree"}, "in_rev-vdW-DF2": {"bonded": "Ru to 3 Ru", "bonds_to_the_slab_Å": {"Ru1–Ru(s)": [2.36, 2.54, 2.54]}, "own_bonds_Å": {"Ru1–C2": 2.2, "Ru1–C4": 2.2, "C2–C4": 1.43, "Ru1–C6": 2.23, "C4–C6": 1.42, "C6–C8": 1.51, "C8–C11": 1.55, "Ru1–C14": 2.22, "C2–C14": 1.42, "C11–C14": 1.51}, "bader_charge_e": 0.14, "bader_charges_e": {"Ru1": 0.24, "C2": -0.1, "C4": -0.1, "C6": -0.11, "C8": 0.04, "C11": 0.04, "C14": -0.11}, "work_function_eV": {"clean": 5.3, "with_it": 4.27}, "d_band_centre_of_the_bonded_atoms_when_clean_eV": -1.46, "largest_move_of_a_slab_atom_Å": 0.14, "wavenumbers_cm-1": "42 43 61 96 107 143 151 216 307 333 392 511 534 548 762 795 797 818 867 893 898 959 981 991 1062 1106 1131 1161 1221 1240 1302 1321 1385 1405 1413 1436 1447 2890 2902 2931 2944 3070 3073 3083 3093", "poses_and_their_eV_above_it_on_the_structures_mesh": [["Ru to 3 Ru", 0.0], ["Ru to 3 Ru; C to 1 Ru (×2); H to 1 Ru", 0.1], ["Ru to 3 Ru", 0.3], ["Ru to 3 Ru", 0.32]], "structure_Å": "Ru1 0.00 0.00 1.85; C2 -0.72 0.41 3.88; H3 -1.26 1.35 4.03; C4 0.71 0.40 3.89; H5 1.26 1.33 4.04; C6 1.36 -0.78 3.43; H7 2.43 -0.74 3.27; C8 0.76 -2.14 3.73; H9 1.14 -2.47 4.72; H10 1.14 -2.87 3.00; C11 -0.79 -2.13 3.74; H12 -1.17 -2.43 4.74; H13 -1.19 -2.86 3.02; C14 -1.37 -0.76 3.42; H15 -2.45 -0.72 3.26; Ru(s) -1.47 -1.02 0.04; Ru(s) 1.47 -1.01 0.04; Ru(s) 0.01 1.53 0.04"}, "run_times": ["a search for a fragment's poses with the learned potential PET-MAD (79 atoms): 239 s on 16 vCPUs (AMD EPYC).", "relaxations with a learned potential, and not DFT (79 atoms): 12 s on one shared H100.", "rev-vdW-DF2 relaxation of a slab, 6 runs (64 to 79 atoms): 29 to 408 s each on 16 vCPUs (AMD EPYC).", "rev-vdW-DF2 single point on a slab, with a search for lower electronic states, 4 runs (64 to 79 atoms): 18 to 319 s each on 16 vCPUs (AMD EPYC).", "r²SCAN+rVV10 single point on a slab, with a search for lower electronic states, 2 runs (64 to 79 atoms): 115 to 140 s each on 16 vCPUs (AMD EPYC).", "optB88-vdW single point on a slab, with a search for lower electronic states, 2 runs (64 to 79 atoms): 35 to 46 s each on 16 vCPUs (AMD EPYC).", "RPBE single point on a slab, with a search for lower electronic states, 2 runs (64 to 79 atoms): 31 to 44 s each on 16 vCPUs (AMD EPYC).", "rev-vdW-DF2 force constants of an adsorbate by finite differences in the DFT code, 3 runs (79 atoms): 374 to 516 s each on 16 vCPUs (AMD EPYC)."]}